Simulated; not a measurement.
{"formula": "LiAlP2S6", "space_group": "C2/c", "property": "Seebeck coefficient against doping and temperature", "of": {"carriers": "electrons"}, "method": {"name": "Boltzmann equation at a constant relaxation time, on HSE06's bands with spin–orbit coupling, as our own script fitted them to its levels and r²SCAN's", "program": "The DFT code and BoltzTraP2 26.3.1", "known_error": "In our only tests with gaps over 1 eV in r²SCAN, on three oxides and TiCoSb, whose gaps reach 2.2 eV, it fell short of all 14 measured coefficients, typically by a third. Our checks add no k-points between the lines that a note describes, so a value can occasionally be off by several times what they show, above all where many bands cross near an edge, as in a supercell."}, "notes": ["Each mass is that of one parabolic band with as many electrons and the same conductivity or Seebeck coefficient.", "The values without an axis are for grains of all orientations side by side. In so low a symmetry the axes are the conductivity's principal ones, which are found anew at each doping and temperature.", "While one sign of carrier conducts, the coefficient depends on how the relaxation time changes with energy, and not on its length. The second set of values has scattering in proportion to the density of states, which in doped crystals missed measurements by more, nearly always falling short, and sometimes had the wrong sign.", "The highest power factor is sought among the dopings of 10¹⁷ to 10²¹ per cm³ that give the coefficient the carriers' own sign, and leave the Fermi level within 0.5 eV of the gap.", "Doping only moves the Fermi level in the static crystal's bands, which is crude at 10²¹ per cm³. Phonon drag and polarons are left out, and whether the crystal can be so doped or so heated isn't calculated.", "The remaining notes are on the crystal's structure and ground state.", "A real form can lie above another if it is made at high pressure or temperature. DFT can also misrank two forms, as r²SCAN puts rutile above anatase, and hcp Co above bcc.", "The gap in r²SCAN+rVV10 is typically 20 to 30% too narrow, by our tests."], "caution": "The crystal's structure or ground state is in some doubt; see the notes after the results.", "structure": {"cell": {"a": 6.762, "b": 10.319, "c": 11.771, "beta": 94.5}, "sites": [["Li", "4e", 0, 0.1514, 0.25], ["Al", "4e", 0, 0.5162, 0.25], ["P", "8f", 0.1501, 0.1625, 0.7194], ["S", "8f", 0.1509, 0.3304, 0.6283], ["S", "8f", 0.1562, 0.3456, 0.14], ["S", "8f", 0.1946, 0.0036, 0.624]], "relaxed_in": "r²SCAN+rVV10", "starting_structure": "a calculated one from the Materials Project"}, "values": {"net_doping_per_cm3": [1e+18, 1e+19, 1e+20, 1e+21], "seebeck_coefficient_microvolt_per_K": {"300 K": [-624, -426, -228, -54], "600 K": [-684, -485, -287, -94], "900 K": [-717, -518, -320, -124]}, "seebeck_coefficient_with_scattering_by_density_of_states_microvolt_per_K": {"300 K": [-613, -415, -221, -53], "600 K": [-678, -479, -282, -92], "900 K": [-709, -510, -312, -112]}, "seebeck_coefficient_by_axis_microvolt_per_K": {"best conducting": {"300 K": [-623, -425, -227, -53], "600 K": [-682, -483, -285, -92], "900 K": [-714, -515, -317, -119]}, "second": {"300 K": [-626, -430, -251, -74], "600 K": [-717, -519, -320, -120], "900 K": [-749, -551, -352, -149]}, "third": {"300 K": [-635, -434, -221, -21], "600 K": [-658, -460, -261, -60], "900 K": [-696, -497, -299, -119]}}, "conductivity_over_relaxation_time_1e18_per_ohm_m_s": {"300 K": [0.03, 0.3, 3.0, 28], "600 K": [0.029, 0.29, 2.9, 27], "900 K": [0.028, 0.28, 2.8, 26]}, "conductivity_over_relaxation_time_by_axis_1e18_per_ohm_m_s": {"best conducting": {"300 K": [0.076, 0.76, 7.5, 69], "600 K": [0.072, 0.72, 7.2, 67], "900 K": [0.068, 0.68, 6.8, 63]}, "second": {"300 K": [0.0073, 0.073, 0.74, 10], "600 K": [0.0088, 0.088, 0.9, 11], "900 K": [0.0098, 0.099, 1.0, 11]}, "third": {"300 K": [0.0069, 0.069, 0.68, 4.8], "600 K": [0.0059, 0.059, 0.57, 4.1], "900 K": [0.005, 0.05, 0.49, 3.8]}}, "fermi_level_above_the_conduction_band_bottom_eV": {"300 K": [-0.13, -0.07, 0.0, 0.14], "600 K": [-0.3, -0.18, -0.06, 0.13], "900 K": [-0.49, -0.31, -0.12, 0.12]}, "conductivity_mass_in_electron_masses": {"300 K": [0.94, 0.94, 0.94, 1.0], "600 K": [0.97, 0.97, 0.98, 1.0], "900 K": [1.0, 1.0, 1.0, 1.1]}, "seebeck_mass_in_electron_masses": {"300 K": [2.8, 2.7, 2.6, 1.8], "600 K": [2.2, 2.2, 2.1, 1.7], "900 K": [1.9, 1.9, 1.8, 1.6]}, "highest_power_factor_over_relaxation_time_1e10_W_per_m_K2_s": {"300 K": 17, "600 K": 32, "900 K": 45}, "doping_at_that_power_factor_per_cm3": {"300 K": 2e+20, "600 K": 4e+20, "900 K": 5e+20}, "seebeck_coefficient_at_that_power_factor_microvolt_per_K": {"300 K": -167, "600 K": -172, "900 K": -175}, "gap_of_these_bands_eV": 3.68}, "ground_state": {"method": "r²SCAN+rVV10", "program": "dft", "energy_above_hull_meV_per_atom": 7, "magnetic_order": "none"}, "notes_on_the_results": {"notes": ["The bands are r²SCAN's, corrected by a fit to HSE06's own levels at 36 k-points. Near the edges the fit misses a point that is left out of it by about 3 meV, on average.", "The bands have a gap of 3.68 eV, against a gap of 3.06 eV in r²SCAN with spin–orbit coupling.", "Within 0.3 eV of their bottom, the conduction bands have minima at the zone-boundary point k = (0, 1, 0.5) (one valley, shared by 2 bands). Here k is in the reciprocal axes of the conventional cell. Valleys with a barrier of under 15 meV between them count as one. Where two bands cross, the interpolation can make the crossing look like a valley.", "The sums count the calculated bands' states within 1.2 eV of the band edges, with BoltzTraP2's limit on the Fermi function's argument (fd._FD_XMAX) set to 60. For the second set, our script finds the mean squared velocity at each energy in bins of 0.005 meV, on up to eight randomly shifted k-meshes.", "BoltzTraP2 interpolated the bands from 596 k-points that symmetry leaves distinct, and misses further points near the edges by about 1 meV. The crystal's lattice planes lie up to 11.7 Å apart, so each k-point near a band edge was put on a line of 12 across the zone, at right angles to those planes. As a check, the sums were repeated with lines of half as many, and with a Fourier series that is smoother from one line to the next, each time with other random shifts. That changes the given tables of Seebeck coefficients and conductivities by 2% or less, with a coefficient's size taken as at least 86 μV/K and at most 500.", "The remaining notes are on the crystal's structure and ground state.", "The crystal lies 7 meV per atom above another structure of this formula, one from our own calculations in space group C2."]}, "run_times": {"this_property": ["r²SCAN single point (20 atoms, 24 k-points): 6 s on 4 vCPUs (AMD EPYC).", "r²SCAN single point (20 atoms, 108 k-points): 8 s on 16 vCPUs (AMD EPYC).", "r²SCAN single point with band energies, 3 runs (20 atoms, 24 k-points): from 7 s (bands at 51 k-points) to 13 s (bands at 82 k-points) on 16 vCPUs (AMD EPYC), summing to 27 s.", "r²SCAN+SOC single point with band energies, 7 runs (20 atoms, 24 k-points): from 10 s (bands at 6 k-points) to 72 s (bands at 107 k-points) on 16 vCPUs (AMD EPYC), summing to 4.7 min.", "Gaussian-process model of a hybrid's correction to the bands, 3 runs: 3 to 5 s each on 4 vCPUs, summing to 13 s.", "HSE06+SOC single point with band energies, 2 runs (20 atoms, 12 k-points, light settings): 2.1 min (bands at 12 k-points) and 2.8 min (bands at 18 k-points) on 16 vCPUs (AMD EPYC).", "r²SCAN+SOC single point with band energies, 2 runs (20 atoms, 24 k-points, bands at 104 k-points): 2.4 to 3.3 min each on 16 vCPUs (Intel Xeon).", "BoltzTraP2, band interpolation and Boltzmann transport, 3 runs (20 atoms, 18 bands): from 25 s (596 irreducible k-points) to 36 s (422 irreducible k-points) on 4 vCPUs (AMD EPYC), summing to 90 s.", "BoltzTraP2, band interpolation and search for valleys (20 atoms, 18 bands, 394 irreducible k-points): 3 s on 4 vCPUs (AMD EPYC).", "Together these used 4.4 vCPU-hours."]}}